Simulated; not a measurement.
{"formula": "VRh3", "space_group": "Pm-3m", "property": "vacancy", "of": {"defect": "V vacancy", "charge": 0}, "method": {"name": "r²SCAN supercell, relaxed in a fixed cell", "program": "dft", "known_error": "In 25 pure metals the vacancy's energy was 0.3 eV from the measured one on average and up to 1.1 eV off; no alloy or metallic compound was checked, and of magnetic compounds only two oxides, whose O vacancies were 0.3 and 0.9 eV too high."}, "notes": ["It is in a supercell of 64 atoms that repeats every 10.7 Å.", "In the compound the chemical potential of V is at most its element's, and wherever it is lower, the vacancy costs less by as much.", "The remaining notes are on the crystal's structure and ground state.", "A real form can lie above another if it is made at high pressure or temperature. DFT can also misrank two forms, as r²SCAN puts rutile above anatase, and hcp Co above bcc."], "caution": "The crystal's structure or ground state is in some doubt; see the notes after the results.", "values": {"formation_energy_with_its_atom_put_in_its_element_eV": 3.19, "the_same_with_no_atom_moved_eV": 3.23, "element_as": "bcc V (space group Im-3m)", "change_of_net_moment_muB": 0.0}, "structure": {"cell": {"a": 3.774}, "sites": [["V", "1a", 0, 0, 0], ["Rh", "3c", 0, 0.5, 0.5]], "relaxed_in": "r²SCAN", "starting_structure": "a measured one from the Crystallography Open Database"}, "ground_state": {"method": "r²SCAN", "program": "dft", "energy_above_hull_meV_per_atom": 9, "magnetic_order": "none"}, "notes_on_the_results": {"notes": ["Relaxing moves the nearest atoms: 12 Rh by 0.01 Å outwards on average.", "A learned potential (PET-OMat) gave DFT its first guess, and found no other low minimum by pushing the atoms around this vacancy.", "The remaining notes are on the crystal's structure and ground state.", "The crystal lies 9 meV per atom above another structure of this formula, one from the Materials Project in space group P6_3/mmc."]}, "run_times": {"this_property": ["The learned potential PET-OMat, relaxations of a supercell with a vacancy (63 atoms, 1 defect position): 33 s on 16 vCPUs (AMD EPYC).", "r²SCAN relaxation in a fixed cell, 2 runs (16 k-points, 4 steps): 17 s (63 atoms) and 28 s (64 atoms) on 16 vCPUs.", "r²SCAN single point, 3 runs (63 atoms): from 23 s (16 k-points, spin-polarised) to 1.9 min (6×6×6 k-mesh) on 16 vCPUs (AMD EPYC), summing to 2.7 min.", "r²SCAN single point, 3 runs: from 5 s (4 atoms, 256 k-points) to 33 s (63 atoms, 16 k-points) on 4 vCPUs (AMD EPYC), summing to 48 s.", "Together these used 67 vCPU-minutes.", "Its runs, timed or not, include those on the perfect crystal, but not any shared ones behind its element's energy."]}}